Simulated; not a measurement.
{"formula": "La6Pd13Cd4", "space_group": "Im-3m", "property": "relaxed structure and formation energy", "method": {"name": "r²SCAN", "program": "dft", "known_error": "On alloys and other crystals with few anions or none in our tests, it missed measured formation enthalpies by 0.05 eV per atom and volumes by 1.5% on average. Its competing phases and elements may have used any of our builds. Put on one zero, their energies agreed within 0.13 meV per atom in nine of ten, but about one magnetic run in fifty ended in another state."}, "notes": ["A learned potential took the relaxation's first steps, and DFT finished it. No distortion of lower symmetry was looked for, except any that an order of spins or orbitals brings, so the crystal may be unstable against one.", "The hull is built from a list of measured and predicted phases of these elements, in the same method. Most of those were relaxed by a learned potential and then loosely by DFT, which in a few left the potential's cell as it was.", "In our tests the cohesive energies of 22 transition metals missed by 0.4 eV per atom on average, and a compound carries its elements' errors in proportion.", "The states at the Fermi level are averaged over about 0.1 eV.", "A label such as Pd1 counts that element's sites, in the structure's order.", "The formation energy is relative to double hcp La, fcc Pd (ferromagnetic in r²SCAN, unlike the real metal; the moments lower that metal by about 10 meV per Pd atom) and hcp Cd.", "Our list of phases has no other structure of this formula, so none was compared."], "structure": {"cell": {"a": 9.896}, "sites": [["La", "12e", 0.3046, 0, 0], ["Pd", "2a", 0, 0, 0], ["Pd", "24h", 0, 0.3408, 0.3408], ["Cd", "8c", 0.25, 0.25, 0.25]], "relaxed_in": "r²SCAN", "before_relaxation": {"source": "a calculated one from the Open Quantum Materials Database", "space_group": "Im-3m", "cell": {"a": 9.955}, "sites": [["La", "12e", 0.3038, 0, 0], ["Pd", "2a", 0, 0, 0], ["Pd", "24h", 0, 0.3424, 0.3424], ["Cd", "8c", 0.25, 0.25, 0.25]]}}, "values": {"formation_energy_eV_per_atom": -0.794, "energy_above_hull_meV_per_atom": 0, "cohesive_energy_eV_per_atom": 4.32, "band_gap_eV": 0.0, "states_at_fermi_level_per_eV_per_atom": 0.32, "unenhanced_sommerfeld_coefficient_mJ_per_K2_per_mol_of_atoms": 0.76, "density_g_per_cm3": 9.14, "volume_Å3_per_atom": 21.07, "magnetic_order": "none", "dimensions_of_bonding": 3, "is_polar": false, "nearest_neighbours_Å": {"Pd–Cd": 2.78, "La–Pd": 2.95}, "neighbours": {"La": "9 Pd (4 at 2.95, 1 at 3.01 and 4 at 3.39 Å) and 4 Cd at 3.54 Å", "Pd1": "6 La at 3.01 Å [octahedron]", "Pd2": "2 Cd at 2.78 Å, 6 Pd (4 at 2.86 and 2 at 3.15 Å) and 4 La (2 at 2.95 and 2 at 3.39 Å)", "Cd": "6 Pd at 2.78 Å and 6 La at 3.54 Å [icosahedron]"}, "shortest_distances_of_other_pairs_Å": {"La–La": 3.87}, "lowest_mixture_of_other_formulas": [{"formula": "LaPd2Cd", "space_group": "P6_3/mmc", "share_of_atoms": 0.696, "formation_energy_eV_per_atom": -0.743, "structure_is_by_analogy": true}, {"formula": "LaPd3", "space_group": "Pm-3m", "share_of_atoms": 0.217, "formation_energy_eV_per_atom": -0.82, "structure_is_from": "the Materials Project"}, {"formula": "La3Pd5", "space_group": "Fdd2", "share_of_atoms": 0.087, "formation_energy_eV_per_atom": -0.879, "structure_is_by_analogy": true}], "energy_above_that_mixture_meV_per_atom": -22}, "notes_on_the_results": {"notes": ["The relaxed crystal is itself among the listed phases, one built by analogy with a form of Pr₆Pd₁₃Cd₄.", "No lower state came from starting with parallel or opposed spins."]}, "run_times": {"relaxation_and_ground_state": ["The learned potential PET-MAD, first guess at the structure, which DFT may not use (23 atoms): 12 s on 4 vCPUs (AMD EPYC).", "r²SCAN single point, 6 runs (23 atoms): from 16 s (3×3×3 k-mesh, spin-polarised) to 34 s (6×6×6 k-mesh) on 4 vCPUs (AMD EPYC), summing to 2.5 min.", "r²SCAN single point, 5 runs (spin-polarised, light settings): from 17 s (23 atoms, 4×4×4 k-mesh) to 58 s (46 atoms, 32 k-points) on 16 vCPUs (AMD EPYC), summing to 2.5 min.", "r²SCAN relaxation (23 atoms, 5×5×5 k-mesh, 5 steps): 24 s on 16 vCPUs (AMD EPYC).", "r²SCAN single point with band energies (23 atoms, 5×5×5 k-mesh, bands at 29 k-points): 18 s on 16 vCPUs (AMD EPYC).", "Together these used 62 vCPU-minutes."]}}